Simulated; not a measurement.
{"material": "amorphous Dy₀.₇Y₀.₃O₁.₅ on GaN", "family": "amorphous insulators on GaN and silicon carbide", "design": {"channel": "GaN", "host": "Dy", "guest": "Y", "share": 0.3, "nitrogen": 0}, "what": "one periodic stack of amorphous Dy₀.₇Y₀.₃O₁.₅ and GaN(0001), with two interfaces", "formula": "Dy28Ga120Y12H18N120O69", "method": "Quenched from the melt with the learned potential PET-MAD, and partly relaxed in r²SCAN (our DFT code) with the channel's inner planes held. The barriers use this stack's line-up, HSE06 edges for the channel, and dielectric-dependent PBE0 edges for the vibrating glass. The channel is two mirrored halves, whose backs are capped with hydrogen and face each other across a gap.", "check_against_measurements": {"summary": "Barriers for holes were compared with 18 photoemission values from three groups, mostly of simple oxides on GaN. A change of insulator within one group's values was 0.63 eV off, against 1.03 eV for predicting no change, but among the metal oxides alone it was hardly better than predicting no change. Barriers for electrons failed the same check (1.6 eV off, no better than no change), and oxynitrides, the interface's own dipole and the other properties are unchecked.", "properties": {"barrier for holes": {"bar": "missed, with an error in a change of 0.63 eV, where 0.5 was allowed and predicting no change gives 1.03", "least_change_taken_as_resolved": "0.65 eV"}}, "failed": {"barrier for electrons": "an error in a change of 1.63 eV, against a bar of 0.50 and 1.60 for predicting no change"}}, "known_limit": "Against 12 measured cases on GaN and SiC, ten of this method's conduction edges were within about 0.8 eV, as often high as low. MgO's was about 3 eV too low, and that of an oxide of Al and Ti 1.5 eV too high. So a change in the barrier for electrons between insulators was no better than predicting none. Where our DFT code holds a lanthanide's 4f shell in the core, it uses pslibrary's PAW files with an added f projector. That projector was set by agreement with VASP, so a repeat in VASP isn't wholly independent.", "caveats": ["The learned potential treated Dy as Y. DFT has Dy with its 4f shell in the core, so the edges leave out any 4f levels.", "By our own rule, a cell is partly crystallised if its cations' strongest Bragg peak is over half a perfect crystal's. Glassy ones have 0.15 to 0.4 of it, and some lie between.", "The hybrid's gaps of these glasses can miss those of real films by about 2 eV either way. Silica's is 9.9 eV against a measured 8.9 (Afanas'ev and Stesmans, 2000), and MgO's barriers on GaN are 2.3 eV for holes and 0.1 for electrons, against a measured 1.2 and 2.8 (Supardan and colleagues, 2019)."], "quench_ps": 13.8, "partly_crystallised": false, "strongest_bragg_peak_of_the_cations": 0.304, "barriers_ev": {"electrons": 1.176, "holes": 1.074}, "r2scan_gap_at_one_k_point_ev": 1.861, "largest_force_left_ev_angstrom": 0.223, "structure_from_learned_potential": {"lattice_angstrom": [[9.567, 5.524, 0.0], [-9.567, 5.524, 0.0], [0.0, 0.0, 45.86]], "sites_fractional": [["Ga", 0.9963, 0.4951, 0.6118], ["Ga", 0.1664, 0.8299, 0.6121], ["Ga", 0.0017, 0.998, 0.6122], ["Ga", 0.1652, 0.33, 0.6086], ["Ga", 0.3319, 0.665, 0.6117], ["Ga", 0.3337, 0.1614, 0.6108], ["Ga", 0.4973, 0.4995, 0.6118], ["Ga", 0.6657, 0.8287, 0.612], ["Ga", 0.503, 0.9979, 0.6148], ["Ga", 0.6648, 0.3392, 0.6132], ["Ga", 0.8357, 0.6653, 0.6115], ["Ga", 0.8303, 0.1647, 0.6124], ["N", 0.1641, 0.6632, 0.5979], ["N", 0.3357, 0.9949, 0.5986], ["N", 0.1672, 0.162, 0.597], ["N", 0.3327, 0.5001, 0.5971], ["N", 0.5007, 0.8332, 0.5984], ["N", 0.4969, 0.3325, 0.5977], ["N", 0.6665, 0.6635, 0.5979], ["N", 0.8327, 0.9985, 0.5986], ["N", 0.6644, 0.1682, 0.5995], ["N", 0.8327, 0.498, 0.5974], ["N", 0.002, 0.8322, 0.5976], ["N", 0.9959, 0.3286, 0.5972], ["Ga", 0.1661, 0.6662, 0.5554], ["Ga", 0.334, 0.9989, 0.5557], ["Ga", 0.1667, 0.1652, 0.5548], ["Ga", 0.334, 0.5007, 0.5549], ["Ga", 0.5002, 0.834, 0.5557], ["Ga", 0.5, 0.3334, 0.5553], ["Ga", 0.6667, 0.6663, 0.5554], ["Ga", 0.8334, 0.0, 0.5557], ["Ga", 0.666, 0.1669, 0.5563], ["Ga", 0.8332, 0.4996, 0.5553], ["Ga", 0.0005, 0.8333, 0.5553], ["Ga", 0.9988, 0.3327, 0.5549], ["N", 0.0, 0.5, 0.5412], ["N", 0.1667, 0.8333, 0.5412], ["N", 0.0, 0.0, 0.5412], ["N", 0.1667, 0.3333, 0.5412], ["N", 0.3333, 0.6667, 0.5412], ["N", 0.3333, 0.1667, 0.5412], ["N", 0.5, 0.5, 0.5412], ["N", 0.6667, 0.8333, 0.5412], ["N", 0.5, 0.0, 0.5412], ["N", 0.6667, 0.3333, 0.5412], ["N", 0.8333, 0.6667, 0.5412], ["N", 0.8333, 0.1667, 0.5412], ["Ga", 0.0, 0.5, 0.4985], ["Ga", 0.1667, 0.8333, 0.4985], ["Ga", 0.0, 0.0, 0.4985], ["Ga", 0.1667, 0.3333, 0.4985], ["Ga", 0.3333, 0.6667, 0.4985], ["Ga", 0.3333, 0.1667, 0.4985], ["Ga", 0.5, 0.5, 0.4985], ["Ga", 0.6667, 0.8333, 0.4985], ["Ga", 0.5, 0.0, 0.4985], ["Ga", 0.6667, 0.3333, 0.4985], ["Ga", 0.8333, 0.6667, 0.4985], ["Ga", 0.8333, 0.1667, 0.4985], ["N", 0.1667, 0.6667, 0.4846], ["N", 0.3333, 1.0, 0.4846], ["N", 0.1667, 0.1667, 0.4846], ["N", 0.3333, 0.5, 0.4846], ["N", 0.5, 0.8333, 0.4846], ["N", 0.5, 0.3333, 0.4846], ["N", 0.6667, 0.6667, 0.4846], ["N", 0.8333, 1.0, 0.4846], ["N", 0.6667, 0.1667, 0.4846], ["N", 0.8333, 0.5, 0.4846], ["N", 0.0, 0.8333, 0.4846], ["N", 1.0, 0.3333, 0.4846], ["Ga", 0.1667, 0.6667, 0.4419], ["Ga", 0.3333, 1.0, 0.4419], ["Ga", 0.1667, 0.1667, 0.4419], ["Ga", 0.3333, 0.5, 0.4419], ["Ga", 0.5, 0.8333, 0.4419], ["Ga", 0.5, 0.3333, 0.4419], ["Ga", 0.6667, 0.6667, 0.4419], ["Ga", 0.8333, 1.0, 0.4419], ["Ga", 0.6667, 0.1667, 0.4419], ["Ga", 0.8333, 0.5, 0.4419], ["Ga", 0.0, 0.8333, 0.4419], ["Ga", 1.0, 0.3333, 0.4419], ["N", 0.0, 0.5, 0.428], ["N", 0.1667, 0.8333, 0.428], ["N", 0.0, 0.0, 0.428], ["N", 0.1667, 0.3333, 0.428], ["N", 0.3333, 0.6667, 0.428], ["N", 0.3333, 0.1667, 0.428], ["N", 0.5, 0.5, 0.428], ["N", 0.6667, 0.8333, 0.428], ["N", 0.5, 0.0, 0.428], ["N", 0.6667, 0.3333, 0.428], ["N", 0.8333, 0.6667, 0.428], ["N", 0.8333, 0.1667, 0.428], ["Ga", 0.0, 0.5, 0.3853], ["Ga", 0.1667, 0.8333, 0.3853], ["Ga", 0.0, 0.0, 0.3853], ["Ga", 0.1667, 0.3333, 0.3853], ["Ga", 0.3333, 0.6667, 0.3853], ["Ga", 0.3333, 0.1667, 0.3853], ["Ga", 0.5, 0.5, 0.3853], ["Ga", 0.6667, 0.8333, 0.3853], ["Ga", 0.5, 0.0, 0.3853], ["Ga", 0.6667, 0.3333, 0.3853], ["Ga", 0.8333, 0.6667, 0.3853], ["Ga", 0.8333, 0.1667, 0.3853], ["N", 0.1667, 0.6667, 0.3713], ["N", 0.3333, 1.0, 0.3713], ["N", 0.1667, 0.1667, 0.3713], ["N", 0.3333, 0.5, 0.3713], ["N", 0.5, 0.8333, 0.3713], ["N", 0.5, 0.3333, 0.3713], ["N", 0.6667, 0.6667, 0.3713], ["N", 0.8333, 1.0, 0.3713], ["N", 0.6667, 0.1667, 0.3713], ["N", 0.8333, 0.5, 0.3713], ["N", 0.0, 0.8333, 0.3713], ["N", 1.0, 0.3333, 0.3713], ["H", 0.3333, 1.0, 0.3491], ["H", 0.1667, 0.1667, 0.3491], ["H", 0.3333, 0.5, 0.3491], ["H", 0.5, 0.8333, 0.3491], ["H", 0.6667, 0.6667, 0.3491], ["H", 0.6667, 0.1667, 0.3491], ["H", 0.8333, 0.5, 0.3491], ["H", 0.0, 0.8333, 0.3491], ["H", 1.0, 0.3333, 0.3491], ["Ga", 0.0063, 0.5076, 0.0005], ["Ga", 0.1741, 0.8401, 0.9996], ["Ga", 0.0025, 0.0075, 0.0065], ["Ga", 0.1661, 0.3353, 0.9985], ["Ga", 0.3332, 0.6662, 0.0004], ["Ga", 0.34, 0.1741, 0.9997], ["Ga", 0.4987, 0.5034, 0.9997], ["Ga", 0.6643, 0.8388, 0.9972], ["Ga", 0.5008, 0.004, 0.0011], ["Ga", 0.6691, 0.336, 0.0012], ["Ga", 0.832, 0.667, 0.0075], ["Ga", 0.8355, 0.1777, 0.9965], ["N", 0.17, 0.6738, 0.0147], ["N", 0.3343, 0.006, 0.0148], ["N", 0.1711, 0.1695, 0.0146], ["N", 0.3322, 0.4986, 0.0144], ["N", 0.5005, 0.8348, 0.0142], ["N", 0.5039, 0.3405, 0.0145], ["N", 0.6678, 0.6738, 0.0134], ["N", 0.8335, 0.0062, 0.0119], ["N", 0.67, 0.1702, 0.0146], ["N", 0.8377, 0.5044, 0.0154], ["N", 0.0015, 0.8371, 0.0131], ["N", 0.0003, 0.3374, 0.0136], ["Ga", 0.1675, 0.6673, 0.0567], ["Ga", 0.3341, 0.0013, 0.0567], ["Ga", 0.1697, 0.1694, 0.0572], ["Ga", 0.3327, 0.4995, 0.0565], ["Ga", 0.4995, 0.8332, 0.0563], ["Ga", 0.5005, 0.3343, 0.0566], ["Ga", 0.6644, 0.6674, 0.0569], ["Ga", 0.8309, 0.0011, 0.0563], ["Ga", 0.6674, 0.167, 0.0565], ["Ga", 0.834, 0.4984, 0.0578], ["Ga", 0.0023, 0.8341, 0.0578], ["Ga", 0.9998, 0.3332, 0.0559], ["N", 0.0, 0.5, 0.0706], ["N", 0.1667, 0.8333, 0.0706], ["N", 0.0, 0.0, 0.0706], ["N", 0.1667, 0.3333, 0.0706], ["N", 0.3333, 0.6667, 0.0706], ["N", 0.3333, 0.1667, 0.0706], ["N", 0.5, 0.5, 0.0706], ["N", 0.6667, 0.8333, 0.0706], ["N", 0.5, 0.0, 0.0706], ["N", 0.6667, 0.3333, 0.0706], ["N", 0.8333, 0.6667, 0.0706], ["N", 0.8333, 0.1667, 0.0706], ["Ga", 0.0, 0.5, 0.1133], ["Ga", 0.1667, 0.8333, 0.1133], ["Ga", 0.0, 0.0, 0.1133], ["Ga", 0.1667, 0.3333, 0.1133], ["Ga", 0.3333, 0.6667, 0.1133], ["Ga", 0.3333, 0.1667, 0.1133], ["Ga", 0.5, 0.5, 0.1133], ["Ga", 0.6667, 0.8333, 0.1133], ["Ga", 0.5, 0.0, 0.1133], ["Ga", 0.6667, 0.3333, 0.1133], ["Ga", 0.8333, 0.6667, 0.1133], ["Ga", 0.8333, 0.1667, 0.1133], ["N", 0.1667, 0.6667, 0.1272], ["N", 0.3333, 1.0, 0.1272], ["N", 0.1667, 0.1667, 0.1272], ["N", 0.3333, 0.5, 0.1272], ["N", 0.5, 0.8333, 0.1272], ["N", 0.5, 0.3333, 0.1272], ["N", 0.6667, 0.6667, 0.1272], ["N", 0.8333, 1.0, 0.1272], ["N", 0.6667, 0.1667, 0.1272], ["N", 0.8333, 0.5, 0.1272], ["N", 0.0, 0.8333, 0.1272], ["N", 1.0, 0.3333, 0.1272], ["Ga", 0.1667, 0.6667, 0.1699], ["Ga", 0.3333, 1.0, 0.1699], ["Ga", 0.1667, 0.1667, 0.1699], ["Ga", 0.3333, 0.5, 0.1699], ["Ga", 0.5, 0.8333, 0.1699], ["Ga", 0.5, 0.3333, 0.1699], ["Ga", 0.6667, 0.6667, 0.1699], ["Ga", 0.8333, 1.0, 0.1699], ["Ga", 0.6667, 0.1667, 0.1699], ["Ga", 0.8333, 0.5, 0.1699], ["Ga", 0.0, 0.8333, 0.1699], ["Ga", 1.0, 0.3333, 0.1699], ["N", 0.0, 0.5, 0.1839], ["N", 0.1667, 0.8333, 0.1839], ["N", 0.0, 0.0, 0.1839], ["N", 0.1667, 0.3333, 0.1839], ["N", 0.3333, 0.6667, 0.1839], ["N", 0.3333, 0.1667, 0.1839], ["N", 0.5, 0.5, 0.1839], ["N", 0.6667, 0.8333, 0.1839], ["N", 0.5, 0.0, 0.1839], ["N", 0.6667, 0.3333, 0.1839], ["N", 0.8333, 0.6667, 0.1839], ["N", 0.8333, 0.1667, 0.1839], ["Ga", 0.0, 0.5, 0.2265], ["Ga", 0.1667, 0.8333, 0.2265], ["Ga", 0.0, 0.0, 0.2265], ["Ga", 0.1667, 0.3333, 0.2265], ["Ga", 0.3333, 0.6667, 0.2265], ["Ga", 0.3333, 0.1667, 0.2265], ["Ga", 0.5, 0.5, 0.2265], ["Ga", 0.6667, 0.8333, 0.2265], ["Ga", 0.5, 0.0, 0.2265], ["Ga", 0.6667, 0.3333, 0.2265], ["Ga", 0.8333, 0.6667, 0.2265], ["Ga", 0.8333, 0.1667, 0.2265], ["N", 0.1667, 0.6667, 0.2405], ["N", 0.3333, 1.0, 0.2405], ["N", 0.1667, 0.1667, 0.2405], ["N", 0.3333, 0.5, 0.2405], ["N", 0.5, 0.8333, 0.2405], ["N", 0.5, 0.3333, 0.2405], ["N", 0.6667, 0.6667, 0.2405], ["N", 0.8333, 1.0, 0.2405], ["N", 0.6667, 0.1667, 0.2405], ["N", 0.8333, 0.5, 0.2405], ["N", 0.0, 0.8333, 0.2405], ["N", 1.0, 0.3333, 0.2405], ["H", 0.3333, 1.0, 0.2627], ["H", 0.1667, 0.1667, 0.2627], ["H", 0.3333, 0.5, 0.2627], ["H", 0.5, 0.8333, 0.2627], ["H", 0.6667, 0.6667, 0.2627], ["H", 0.6667, 0.1667, 0.2627], ["H", 0.8333, 0.5, 0.2627], ["H", 0.0, 0.8333, 0.2627], ["H", 1.0, 0.3333, 0.2627], ["O", 0.3309, 0.8132, 0.7096], ["O", 0.235, 0.9422, 0.8903], ["Dy", 0.4106, 0.7365, 0.8064], ["Dy", 0.7071, 0.8057, 0.7445], ["O", 0.9081, 0.9985, 0.761], ["Dy", 0.2456, 0.1318, 0.8655], ["O", 0.5104, 0.5236, 0.9598], ["Y", 0.21, 0.3351, 0.8016], ["O", 0.8542, 0.3065, 0.711], ["O", 0.7622, 0.2411, 0.8397], ["O", 0.1199, 0.2952, 0.7582], ["Dy", 0.3209, 0.3112, 0.672], ["O", 0.3812, 0.5302, 0.7836], ["O", 0.3731, 0.2981, 0.9001], ["O", 0.1835, 0.4873, 0.7034], ["O", 0.5483, 0.9069, 0.836], ["O", 0.3305, 0.672, 0.6516], ["O", 0.1622, 0.3137, 0.6481], ["O", 0.693, 0.3674, 0.9625], ["Dy", 0.8471, 0.4713, 0.7374], ["O", 0.7284, 0.9993, 0.8876], ["O", 0.4153, 0.8236, 0.9143], ["O", 0.3254, 0.3189, 0.8374], ["O", 0.1107, 0.9268, 0.7725], ["O", 0.0123, 0.5323, 0.9611], ["Dy", 0.9959, 0.8225, 0.6803], ["O", 0.0114, 0.146, 0.7046], ["Dy", 0.3153, 0.4771, 0.7355], ["Dy", 0.8997, 0.1788, 0.7425], ["Y", 0.8595, 0.383, 0.9323], ["O", 0.7468, 0.7208, 0.7856], ["O", 0.6265, 0.461, 0.8478], ["O", 0.8727, 0.7882, 0.8517], ["Dy", 0.1382, 0.1017, 0.7409], ["O", 0.3364, 0.1501, 0.6515], ["O", 0.4853, 0.4966, 0.6527], ["O", 0.8216, 0.16, 0.654], ["Dy", 0.9068, 0.1718, 0.8633], ["Dy", 0.4934, 0.9531, 0.7431], ["O", 0.9852, 0.3416, 0.8984], ["O", 0.5153, 0.648, 0.7168], ["Y", 0.5079, 0.2753, 0.7465], ["Dy", 0.4413, 0.4863, 0.8686], ["O", 0.1362, 0.9769, 0.8303], ["Dy", 0.1538, 0.6412, 0.6786], ["Dy", 0.3497, 0.0295, 0.9334], ["O", 0.6571, 0.3616, 0.6528], ["O", 0.2901, 0.522, 0.8966], ["Dy", 0.1624, 0.3079, 0.9168], ["Y", 0.7959, 0.5969, 0.8776], ["Dy", 0.4266, 0.923, 0.8716], ["Y", 0.0891, 0.7951, 0.8568], ["Y", 0.9346, 0.902, 0.8026], ["Y", 0.6743, 0.2182, 0.6798], ["Dy", 0.5913, 0.5275, 0.8031], ["Dy", 0.338, 0.9961, 0.6807], ["Dy", 0.494, 0.7797, 0.6818], ["O", 0.5034, 0.123, 0.7134], ["Dy", 0.6957, 0.8335, 0.8569], ["O", 0.6799, 0.4248, 0.7763], ["Dy", 0.1104, 0.5253, 0.868], ["O", 0.1346, 0.2873, 0.9612], ["O", 0.9945, 0.9823, 0.6521], ["O", 0.818, 0.1882, 0.9568], ["O", 0.9444, 0.5676, 0.8453], ["O", 0.6224, 0.6463, 0.8951], ["O", 0.1834, 0.8553, 0.9598], ["O", 0.0034, 0.5833, 0.7717], ["O", 0.678, 0.9685, 0.7152], ["O", 0.5145, 0.0003, 0.6563], ["O", 0.0268, 0.6326, 0.8992], ["Dy", 0.6698, 0.567, 0.6795], ["O", 0.6598, 0.4251, 0.7133], ["O", 0.0724, 0.1469, 0.8834], ["O", 0.3156, 0.6378, 0.9614], ["O", 0.5883, 0.8767, 0.7754], ["O", 0.6601, 0.8168, 0.6523], ["O", 0.6496, 0.8458, 0.9575], ["O", 0.316, 0.8359, 0.7773], ["O", 0.5187, 0.6475, 0.835], ["O", 0.4965, 0.0143, 0.9621], ["O", 0.9997, 0.4786, 0.6516], ["Y", 0.0168, 0.3199, 0.6772], ["O", 0.3644, 0.1961, 0.96], ["Dy", 0.1853, 0.6928, 0.9345], ["Dy", 0.6826, 0.0749, 0.8044], ["O", 0.9988, 0.6516, 0.7101], ["O", 0.5403, 0.1159, 0.9033], ["O", 0.0689, 0.3847, 0.83], ["O", 0.8102, 0.7922, 0.7036], ["Dy", 0.4848, 0.6731, 0.9313], ["Dy", 0.3163, 0.0328, 0.7988], ["Dy", 0.8299, 0.9834, 0.6774], ["O", 0.8449, 0.6636, 0.6512], ["O", 0.3175, 0.2116, 0.7767], ["O", 0.7095, 0.4091, 0.9038], ["O", 0.4243, 0.0972, 0.8437], ["O", 0.8277, 0.2555, 0.7771], ["Dy", 0.5373, 0.3738, 0.9354], ["O", 0.5222, 0.1107, 0.7759], ["Y", 0.9029, 0.4332, 0.8071], ["O", 0.2548, 0.7377, 0.8468], ["Y", 0.1387, 0.7768, 0.7474], ["Y", 0.6099, 0.2634, 0.8646], ["Y", 0.6501, 0.0179, 0.9313], ["O", 0.1684, 0.9573, 0.7124], ["O", 0.34, 0.3027, 0.7195], ["O", 0.8423, 0.018, 0.8264], ["O", 0.1694, 0.8253, 0.6534]]}, "structure_after_r2scan": {"lattice_angstrom": [[9.567, 5.524, 0.0], [-9.567, 5.524, 0.0], [0.0, 0.0, 45.86]], "sites_fractional": [["Ga", 0.9952, 0.4914, 0.6119], ["Ga", 0.1643, 0.8275, 0.6119], ["Ga", 0.9968, 0.9958, 0.6122], ["Ga", 0.1665, 0.3282, 0.6087], ["Ga", 0.3289, 0.6659, 0.61], ["Ga", 0.3296, 0.1575, 0.6115], ["Ga", 0.4975, 0.5008, 0.6128], ["Ga", 0.6606, 0.8276, 0.6123], ["Ga", 0.5044, 0.0018, 0.6133], ["Ga", 0.6631, 0.3375, 0.6126], ["Ga", 0.8363, 0.6645, 0.6118], ["Ga", 0.8301, 0.164, 0.6125], ["N", 0.1594, 0.6608, 0.5973], ["N", 0.3334, 0.9935, 0.5983], ["N", 0.1644, 0.1585, 0.597], ["N", 0.3334, 0.4999, 0.5974], ["N", 0.4987, 0.8338, 0.5977], ["N", 0.4934, 0.3317, 0.5985], ["N", 0.6661, 0.6633, 0.5987], ["N", 0.8286, 0.9963, 0.5986], ["N", 0.6673, 0.1708, 0.5985], ["N", 0.8324, 0.4971, 0.5976], ["N", 0.0008, 0.8318, 0.5977], ["N", 0.9974, 0.3267, 0.5973], ["Ga", 0.1652, 0.666, 0.5551], ["Ga", 0.3336, 0.9988, 0.5556], ["Ga", 0.1663, 0.1647, 0.5549], ["Ga", 0.3342, 0.5004, 0.555], ["Ga", 0.5004, 0.8343, 0.5554], ["Ga", 0.4992, 0.3334, 0.5557], ["Ga", 0.6667, 0.6662, 0.5557], ["Ga", 0.8328, 0.9998, 0.5558], ["Ga", 0.6669, 0.1675, 0.5559], ["Ga", 0.8333, 0.4995, 0.5554], ["Ga", 0.0003, 0.8333, 0.5554], ["Ga", 0.999, 0.3324, 0.5551], ["N", 0.0, 0.5, 0.5412], ["N", 0.1667, 0.8333, 0.5412], ["N", 0.0, 0.0, 0.5412], ["N", 0.1667, 0.3333, 0.5412], ["N", 0.3333, 0.6667, 0.5412], ["N", 0.3333, 0.1667, 0.5412], ["N", 0.5, 0.5, 0.5412], ["N", 0.6667, 0.8333, 0.5412], ["N", 0.5, 0.0, 0.5412], ["N", 0.6667, 0.3333, 0.5412], ["N", 0.8333, 0.6667, 0.5412], ["N", 0.8333, 0.1667, 0.5412], ["Ga", 0.0, 0.5, 0.4985], ["Ga", 0.1667, 0.8333, 0.4985], ["Ga", 0.0, 0.0, 0.4985], ["Ga", 0.1667, 0.3333, 0.4985], ["Ga", 0.3333, 0.6667, 0.4985], ["Ga", 0.3333, 0.1667, 0.4985], ["Ga", 0.5, 0.5, 0.4985], ["Ga", 0.6667, 0.8333, 0.4985], ["Ga", 0.5, 0.0, 0.4985], ["Ga", 0.6667, 0.3333, 0.4985], ["Ga", 0.8333, 0.6667, 0.4985], ["Ga", 0.8333, 0.1667, 0.4985], ["N", 0.1667, 0.6667, 0.4846], ["N", 0.3333, 1.0, 0.4846], ["N", 0.1667, 0.1667, 0.4846], ["N", 0.3333, 0.5, 0.4846], ["N", 0.5, 0.8333, 0.4846], ["N", 0.5, 0.3333, 0.4846], ["N", 0.6667, 0.6667, 0.4846], ["N", 0.8333, 1.0, 0.4846], ["N", 0.6667, 0.1667, 0.4846], ["N", 0.8333, 0.5, 0.4846], ["N", 0.0, 0.8333, 0.4846], ["N", 1.0, 0.3333, 0.4846], ["Ga", 0.1667, 0.6667, 0.4419], ["Ga", 0.3333, 1.0, 0.4419], ["Ga", 0.1667, 0.1667, 0.4419], ["Ga", 0.3333, 0.5, 0.4419], ["Ga", 0.5, 0.8333, 0.4419], ["Ga", 0.5, 0.3333, 0.4419], ["Ga", 0.6667, 0.6667, 0.4419], ["Ga", 0.8333, 1.0, 0.4419], ["Ga", 0.6667, 0.1667, 0.4419], ["Ga", 0.8333, 0.5, 0.4419], ["Ga", 0.0, 0.8333, 0.4419], ["Ga", 1.0, 0.3333, 0.4419], ["N", 0.0, 0.5, 0.428], ["N", 0.1667, 0.8333, 0.428], ["N", 0.0, 0.0, 0.428], ["N", 0.1667, 0.3333, 0.428], ["N", 0.3333, 0.6667, 0.428], ["N", 0.3333, 0.1667, 0.428], ["N", 0.5, 0.5, 0.428], ["N", 0.6667, 0.8333, 0.428], ["N", 0.5, 0.0, 0.428], ["N", 0.6667, 0.3333, 0.428], ["N", 0.8333, 0.6667, 0.428], ["N", 0.8333, 0.1667, 0.428], ["Ga", 0.0, 0.5, 0.3853], ["Ga", 0.1667, 0.8333, 0.3853], ["Ga", 0.0, 0.0, 0.3853], ["Ga", 0.1667, 0.3333, 0.3853], ["Ga", 0.3333, 0.6667, 0.3853], ["Ga", 0.3333, 0.1667, 0.3853], ["Ga", 0.5, 0.5, 0.3853], ["Ga", 0.6667, 0.8333, 0.3853], ["Ga", 0.5, 0.0, 0.3853], ["Ga", 0.6667, 0.3333, 0.3853], ["Ga", 0.8333, 0.6667, 0.3853], ["Ga", 0.8333, 0.1667, 0.3853], ["N", 0.1667, 0.6667, 0.3713], ["N", 0.3333, 1.0, 0.3713], ["N", 0.1667, 0.1667, 0.3713], ["N", 0.3333, 0.5, 0.3713], ["N", 0.5, 0.8333, 0.3713], ["N", 0.5, 0.3333, 0.3713], ["N", 0.6667, 0.6667, 0.3713], ["N", 0.8333, 1.0, 0.3713], ["N", 0.6667, 0.1667, 0.3713], ["N", 0.8333, 0.5, 0.3713], ["N", 0.0, 0.8333, 0.3713], ["N", 1.0, 0.3333, 0.3713], ["H", 0.3333, 1.0, 0.3491], ["H", 0.1667, 0.1667, 0.3491], ["H", 0.3333, 0.5, 0.3491], ["H", 0.5, 0.8333, 0.3491], ["H", 0.6667, 0.6667, 0.3491], ["H", 0.6667, 0.1667, 0.3491], ["H", 0.8333, 0.5, 0.3491], ["H", 0.0, 0.8333, 0.3491], ["H", 1.0, 0.3333, 0.3491], ["Ga", 0.0069, 0.5076, 0.0], ["Ga", 0.1746, 0.8408, 0.9991], ["Ga", 0.0036, 0.0088, 0.0055], ["Ga", 0.165, 0.3331, 0.998], ["Ga", 0.3334, 0.6646, 0.9999], ["Ga", 0.3412, 0.1741, 0.9992], ["Ga", 0.4986, 0.5016, 0.9996], ["Ga", 0.6644, 0.8369, 0.9969], ["Ga", 0.5011, 0.003, 0.0004], ["Ga", 0.6706, 0.336, 0.0006], ["Ga", 0.8326, 0.6668, 0.007], ["Ga", 0.8354, 0.1759, 0.9963], ["N", 0.171, 0.6742, 0.0143], ["N", 0.3354, 0.006, 0.0144], ["N", 0.1726, 0.1695, 0.0145], ["N", 0.3317, 0.497, 0.0141], ["N", 0.5007, 0.8338, 0.0138], ["N", 0.5053, 0.3398, 0.0144], ["N", 0.6677, 0.6724, 0.0133], ["N", 0.8334, 0.0048, 0.0119], ["N", 0.6697, 0.1693, 0.0142], ["N", 0.8386, 0.5045, 0.0152], ["N", 0.0021, 0.8375, 0.0128], ["N", 0.0003, 0.3371, 0.0133], ["Ga", 0.1677, 0.6675, 0.0564], ["Ga", 0.3343, 0.0014, 0.0564], ["Ga", 0.1699, 0.1694, 0.057], ["Ga", 0.3324, 0.4991, 0.0562], ["Ga", 0.4994, 0.8333, 0.056], ["Ga", 0.5006, 0.3341, 0.0564], ["Ga", 0.6643, 0.6673, 0.0568], ["Ga", 0.831, 0.001, 0.056], ["Ga", 0.6672, 0.1667, 0.0562], ["Ga", 0.834, 0.4984, 0.0575], ["Ga", 0.0023, 0.8344, 0.0575], ["Ga", 0.9998, 0.3332, 0.0557], ["N", 0.0, 0.5, 0.0706], ["N", 0.1667, 0.8333, 0.0706], ["N", 0.0, 0.0, 0.0706], ["N", 0.1667, 0.3333, 0.0706], ["N", 0.3333, 0.6667, 0.0706], ["N", 0.3333, 0.1667, 0.0706], ["N", 0.5, 0.5, 0.0706], ["N", 0.6667, 0.8333, 0.0706], ["N", 0.5, 0.0, 0.0706], ["N", 0.6667, 0.3333, 0.0706], ["N", 0.8333, 0.6667, 0.0706], ["N", 0.8333, 0.1667, 0.0706], ["Ga", 0.0, 0.5, 0.1133], ["Ga", 0.1667, 0.8333, 0.1133], ["Ga", 0.0, 0.0, 0.1133], ["Ga", 0.1667, 0.3333, 0.1133], ["Ga", 0.3333, 0.6667, 0.1133], ["Ga", 0.3333, 0.1667, 0.1133], ["Ga", 0.5, 0.5, 0.1133], ["Ga", 0.6667, 0.8333, 0.1133], ["Ga", 0.5, 0.0, 0.1133], ["Ga", 0.6667, 0.3333, 0.1133], ["Ga", 0.8333, 0.6667, 0.1133], ["Ga", 0.8333, 0.1667, 0.1133], ["N", 0.1667, 0.6667, 0.1272], ["N", 0.3333, 1.0, 0.1272], ["N", 0.1667, 0.1667, 0.1272], ["N", 0.3333, 0.5, 0.1272], ["N", 0.5, 0.8333, 0.1272], ["N", 0.5, 0.3333, 0.1272], ["N", 0.6667, 0.6667, 0.1272], ["N", 0.8333, 1.0, 0.1272], ["N", 0.6667, 0.1667, 0.1272], ["N", 0.8333, 0.5, 0.1272], ["N", 0.0, 0.8333, 0.1272], ["N", 1.0, 0.3333, 0.1272], ["Ga", 0.1667, 0.6667, 0.1699], ["Ga", 0.3333, 1.0, 0.1699], ["Ga", 0.1667, 0.1667, 0.1699], ["Ga", 0.3333, 0.5, 0.1699], ["Ga", 0.5, 0.8333, 0.1699], ["Ga", 0.5, 0.3333, 0.1699], ["Ga", 0.6667, 0.6667, 0.1699], ["Ga", 0.8333, 1.0, 0.1699], ["Ga", 0.6667, 0.1667, 0.1699], ["Ga", 0.8333, 0.5, 0.1699], ["Ga", 0.0, 0.8333, 0.1699], ["Ga", 1.0, 0.3333, 0.1699], ["N", 0.0, 0.5, 0.1839], ["N", 0.1667, 0.8333, 0.1839], ["N", 0.0, 0.0, 0.1839], ["N", 0.1667, 0.3333, 0.1839], ["N", 0.3333, 0.6667, 0.1839], ["N", 0.3333, 0.1667, 0.1839], ["N", 0.5, 0.5, 0.1839], ["N", 0.6667, 0.8333, 0.1839], ["N", 0.5, 0.0, 0.1839], ["N", 0.6667, 0.3333, 0.1839], ["N", 0.8333, 0.6667, 0.1839], ["N", 0.8333, 0.1667, 0.1839], ["Ga", 0.0, 0.5, 0.2265], ["Ga", 0.1667, 0.8333, 0.2265], ["Ga", 0.0, 0.0, 0.2265], ["Ga", 0.1667, 0.3333, 0.2265], ["Ga", 0.3333, 0.6667, 0.2265], ["Ga", 0.3333, 0.1667, 0.2265], ["Ga", 0.5, 0.5, 0.2265], ["Ga", 0.6667, 0.8333, 0.2265], ["Ga", 0.5, 0.0, 0.2265], ["Ga", 0.6667, 0.3333, 0.2265], ["Ga", 0.8333, 0.6667, 0.2265], ["Ga", 0.8333, 0.1667, 0.2265], ["N", 0.1667, 0.6667, 0.2405], ["N", 0.3333, 1.0, 0.2405], ["N", 0.1667, 0.1667, 0.2405], ["N", 0.3333, 0.5, 0.2405], ["N", 0.5, 0.8333, 0.2405], ["N", 0.5, 0.3333, 0.2405], ["N", 0.6667, 0.6667, 0.2405], ["N", 0.8333, 1.0, 0.2405], ["N", 0.6667, 0.1667, 0.2405], ["N", 0.8333, 0.5, 0.2405], ["N", 0.0, 0.8333, 0.2405], ["N", 1.0, 0.3333, 0.2405], ["H", 0.3333, 1.0, 0.2627], ["H", 0.1667, 0.1667, 0.2627], ["H", 0.3333, 0.5, 0.2627], ["H", 0.5, 0.8333, 0.2627], ["H", 0.6667, 0.6667, 0.2627], ["H", 0.6667, 0.1667, 0.2627], ["H", 0.8333, 0.5, 0.2627], ["H", 0.0, 0.8333, 0.2627], ["H", 1.0, 0.3333, 0.2627], ["O", 0.3352, 0.7928, 0.7076], ["O", 0.2369, 0.9289, 0.8904], ["Dy", 0.4089, 0.7218, 0.8064], ["Dy", 0.708, 0.7913, 0.7457], ["O", 0.9108, 0.9822, 0.7617], ["Dy", 0.2474, 0.1175, 0.8652], ["O", 0.5095, 0.5174, 0.9599], ["Y", 0.2067, 0.3141, 0.8023], ["O", 0.8672, 0.2997, 0.7111], ["O", 0.7638, 0.228, 0.8392], ["O", 0.1159, 0.2794, 0.7585], ["Dy", 0.3292, 0.3073, 0.6731], ["O", 0.3754, 0.5114, 0.785], ["O", 0.375, 0.2806, 0.9], ["O", 0.2224, 0.4893, 0.6982], ["O", 0.5478, 0.8944, 0.8354], ["O", 0.3145, 0.6699, 0.6492], ["O", 0.1719, 0.3067, 0.648], ["O", 0.6979, 0.368, 0.962], ["Dy", 0.844, 0.4479, 0.7398], ["O", 0.7275, 0.9859, 0.8873], ["O", 0.4173, 0.8124, 0.9136], ["O", 0.3273, 0.3042, 0.8373], ["O", 0.109, 0.9091, 0.7729], ["O", 0.0152, 0.5322, 0.9607], ["Dy", 0.9973, 0.8305, 0.6806], ["O", 0.0077, 0.1293, 0.7047], ["Dy", 0.3115, 0.4546, 0.7374], ["Dy", 0.8931, 0.1574, 0.7427], ["Y", 0.8657, 0.3777, 0.9321], ["O", 0.745, 0.7075, 0.7873], ["O", 0.6263, 0.4478, 0.8475], ["O", 0.8712, 0.7752, 0.8517], ["Dy", 0.1355, 0.0842, 0.7415], ["O", 0.326, 0.1383, 0.6521], ["O", 0.4896, 0.5095, 0.6555], ["O", 0.8259, 0.1584, 0.654], ["Dy", 0.9068, 0.1584, 0.8636], ["Dy", 0.493, 0.9331, 0.7417], ["O", 0.9881, 0.3282, 0.8987], ["O", 0.5193, 0.6157, 0.7212], ["Y", 0.503, 0.2543, 0.746], ["Dy", 0.4414, 0.4717, 0.8687], ["O", 0.1368, 0.9606, 0.8306], ["Dy", 0.1416, 0.632, 0.6785], ["Dy", 0.3527, 0.0313, 0.9327], ["O", 0.6532, 0.3637, 0.6521], ["O", 0.2918, 0.5065, 0.8966], ["Dy", 0.1643, 0.2942, 0.9168], ["Y", 0.794, 0.584, 0.8773], ["Dy", 0.4276, 0.9118, 0.8713], ["Y", 0.0889, 0.7791, 0.8573], ["Y", 0.9347, 0.8872, 0.8035], ["Y", 0.6797, 0.2244, 0.68], ["Dy", 0.5855, 0.5117, 0.8031], ["Dy", 0.3448, 0.9813, 0.6795], ["Dy", 0.4591, 0.6912, 0.6813], ["O", 0.506, 0.1052, 0.7128], ["Dy", 0.6954, 0.8223, 0.856], ["O", 0.6678, 0.4141, 0.7734], ["Dy", 0.1156, 0.5137, 0.8693], ["O", 0.1251, 0.2733, 0.9613], ["O", 0.9748, 0.9733, 0.6518], ["O", 0.8143, 0.1811, 0.9566], ["O", 0.9458, 0.5532, 0.8458], ["O", 0.6199, 0.6242, 0.8963], ["O", 0.1845, 0.8575, 0.9592], ["O", 0.0063, 0.5662, 0.7725], ["O", 0.6921, 0.9645, 0.7199], ["O", 0.5263, 0.031, 0.6531], ["O", 0.0318, 0.6204, 0.8992], ["Dy", 0.6828, 0.5525, 0.6807], ["O", 0.6628, 0.3938, 0.7115], ["O", 0.0757, 0.1359, 0.8829], ["O", 0.3153, 0.6327, 0.961], ["O", 0.5856, 0.8597, 0.776], ["O", 0.637, 0.8117, 0.6525], ["O", 0.6497, 0.8379, 0.9571], ["O", 0.3151, 0.8192, 0.7764], ["O", 0.517, 0.6345, 0.8357], ["O", 0.4941, 0.0067, 0.9612], ["O", 0.9959, 0.4639, 0.6517], ["Y", 0.0239, 0.3077, 0.6776], ["O", 0.3689, 0.1977, 0.9596], ["Dy", 0.1894, 0.695, 0.9346], ["Dy", 0.6782, 0.0626, 0.8039], ["O", 0.9881, 0.6357, 0.7112], ["O", 0.5405, 0.1039, 0.9027], ["O", 0.0714, 0.3693, 0.8311], ["O", 0.8018, 0.7795, 0.7026], ["Dy", 0.4841, 0.664, 0.931], ["Dy", 0.3152, 0.0141, 0.7986], ["Dy", 0.8062, 0.9698, 0.6781], ["O", 0.8519, 0.6619, 0.6515], ["O", 0.3117, 0.1917, 0.7769], ["O", 0.7133, 0.3963, 0.9032], ["O", 0.4275, 0.0852, 0.8431], ["O", 0.8245, 0.2496, 0.7759], ["Dy", 0.5437, 0.3748, 0.9347], ["O", 0.5194, 0.0926, 0.775], ["Y", 0.9161, 0.418, 0.8087], ["O", 0.2557, 0.7253, 0.8466], ["Y", 0.1345, 0.76, 0.7477], ["Y", 0.6124, 0.2516, 0.8643], ["Y", 0.6491, 0.0089, 0.9309], ["O", 0.1732, 0.945, 0.7127], ["O", 0.3355, 0.2834, 0.7203], ["O", 0.8409, 0.0056, 0.8263], ["O", 0.1629, 0.817, 0.6533]]}, "definitions": "The barrier for holes is the channel's valence edge less the insulator's, and that for electrons is the insulator's conduction edge less the channel's. By our own rule, the glass's valence edge passes over one filled level for every 20 anions, which in oxides usually puts it 0.2 to 0.7 eV under the highest, and with nitrogen can put it further. Its conduction edge passes over up to as many empty levels that are spread over fewer than ten atoms.", "run_times": ["r²SCAN and HSE06 on the channel's crystal in our DFT code (4 atoms): 11 s on 16 vCPUs (Intel Xeon).", "melt, quench and vibrations of the glass with PET-MAD, 6 runs (100 atoms): 1,499 to 1,558 s each on 4 vCPUs (AMD EPYC).", "r²SCAN relaxation of the glass in our DFT code, 6 runs (100 atoms): 156 to 472 s each on 16 vCPUs (Intel Xeon).", "levels of the glass in our DFT code, once with HSE06 and twice with dielectric-dependent PBE0, 6 runs (100 atoms): 427 to 939 s each on 16 vCPUs (Intel Xeon).", "melt and quench of the insulator on the channel with PET-MAD, 10 runs (277 atoms): 1,023 to 1,332 s each on 16 vCPUs (AMD EPYC, Intel Xeon).", "r²SCAN relaxation of the stack in our DFT code, 10 runs (367 atoms): 448 to 1,410 s each on 16 vCPUs (Intel Xeon)."]}